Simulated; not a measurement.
{"formula": "Ag2ZnNiF6", "space_group": "P-1", "property": "magnetic ordering temperature, exchange couplings and magnons", "method": {"name": "r²SCAN+U (U = 2.4 eV on Ni) fit to collinear orders' energies, with a classical Monte Carlo", "program": "The DFT code and UppASD 6.0.2", "known_error": "On oxides and fluorides with a U it was mostly too low, and came within a quarter of the measured ordering temperature for 7 of 9 in our first test but only 1 of 11 in a second, where it gave 0.1 to 2 times the measured one, and it was far too high for a ferromagnetic iodide."}, "notes": ["The couplings are from the energies of collinear orders, with the relaxed crystal held. 20 runs were made, in cells of up to 40 atoms. The k-meshes have 16 to 36 points.", "The magnons are from linear spin-wave theory without anisotropy.", "The Curie–Weiss temperature is much rougher than an ordering temperature, and can have the wrong sign where couplings compete.", "A coupling's neighbours are the number of such pairs that an atom of its first site has, on average.", "With the same couplings, quantum spins S would have mean-field and Curie–Weiss temperatures (S + 1)/S times as large as these classical ones.", "With a U the couplings and magnons may still be too strong. Classical spins order too low, which can hide that in the temperature.", "The remaining notes are on the crystal's structure and ground state.", "The crystal's structure is within 0.1 Å of space group C2/m.", "In our tests on five chlorides and bromides, the gap in r²SCAN with a U was up to 1.5 eV too narrow. We have tested no fluoride, whose gap may be several eV too narrow.", "r²SCAN+U can choose the wrong magnetic order, or give one to a crystal that really has none."], "caution": "Some of these results are doubtful; see the notes after them.", "values": {"neel_temperature_K": 3.2, "mean_field_temperature_K": 5.3, "curie_weiss_temperature_K": -11, "model_keeps_the_order": true, "magnon_bandwidth_meV": 2.1, "fastest_magnon_speed_km_per_s": 1.3, "slowest_magnon_speed_km_per_s": 0.45, "mean_spins_with_what_they_induce_μB": {"Ni": 2.0}, "chief_couplings": [{"pair": "Ni–Ni", "distance_Å": 5.57, "neighbours": 2, "spins": "opposed", "J_meV": -0.38}, {"pair": "Ni–Ni", "distance_Å": 5.57, "neighbours": 8, "spins": "half opposed", "J_meV": -0.21}, {"pair": "Ni–Ni", "distance_Å": 5.63, "neighbours": 2, "spins": "opposed", "J_meV": -0.23}, {"pair": "Ni–Ni", "distance_Å": 7.8, "neighbours": 2, "spins": "parallel", "J_meV": 0.02}]}, "structure": {"cell": {"a": 5.557, "b": 5.554, "c": 5.568, "alpha": 119.73, "beta": 119.22, "gamma": 90.76}, "sites": [["Ag", "2i", 0.2562, 0.7493, 0.5053], ["Zn", "1a", 0, 0, 0], ["Ni", "1e", 0.5, 0.5, 0], ["F", "2i", 0.163, 0.2585, 0.9193], ["F", "2i", 0.295, 0.2947, 0.5023], ["F", "2i", 0.3016, 0.7993, 0.0005]], "relaxed_in": "r²SCAN+U (U = 2.4 eV on Ni)", "starting_structure": "a calculated one from the Alexandria database"}, "ground_state": {"method": "r²SCAN+U", "program": "dft", "energy_above_hull_meV_per_atom": 2, "magnetic_order": "antiferromagnetic"}, "notes_on_the_results": {"notes": ["They are fitted to E = −Σ J e·e over pairs of unit vectors, so a positive J favours parallel spins. There are 7 couplings, out to 7.8 Å, which take in those of longer bonds. The fit misses the energies by 0.01 meV per spin, where those energies span 2.1 meV per spin.", "All of one atom's couplings add up to: Ni +1.37 meV. In such a sum each counts as positive where it favours this order. In the model, parallel spins lie 2.1 meV per spin above this order, with the structure held.", "In the model this order is stable against every small turn, so no spiral, canting or other order lies lower.", "Couplings that oppose this order cancel 37% of those that favour it. The Monte Carlo's figure is sensitive to errors in that share."]}, "run_times": {"this_property": ["r²SCAN+U single point, 20 runs (spin-polarised): from 10 s (20 atoms, 36 k-points) to 27 s (40 atoms, 3×3×3 k-mesh) on 16 vCPUs (AMD EPYC), summing to 4.8 min.", "UppASD, classical Heisenberg Monte Carlo temperature scan with the model's ground state and spin waves (2 spins and 14 couplings per cell, supercells of some thousands of spins): 36 s on 16 vCPUs (AMD EPYC).", "Together these used 87 vCPU-minutes."]}}